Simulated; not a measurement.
{"formula": "Nb3Ge", "space_group": "Pm-3n", "property": "sound speeds, the Debye temperature, and rough estimates of the thermal conductivity", "method": {"name": "Christoffel's equation for sound, starting from the crystal as relaxed in revTPSS", "program": "VASP 6.6.1", "run_in": "revTPSS", "by_quantity": ["Debye temperature, longitudinal speed of sound, transverse speed of sound: revTPSS, from the elastic constants"], "in_general": "The elastic constants, from strained cells in the ground state's own method, give the speeds and the Debye temperature. Cahill's model gives the conductivity of a glass, and Slack's formula a rough one for the crystal, with no scattering calculated and the anharmonicity guessed from Poisson's ratio. In our test on 51 measured crystals, with r²SCAN's elastic constants, Slack's was typically off by a factor of 2.6, either way. The ground state's own program gives the stresses. Our own scripts fit the elastic constants to them, and apply the published formulas."}, "structure": {"cell": {"a": 5.114}, "sites": [["Nb", "6c", 0.25, 0, 0.5], ["Ge", "2a", 0, 0, 0]], "relaxed_in": "revTPSS", "starting_structure": "a calculated one from the Materials Project"}, "values": {"longitudinal_sound_speed_of_a_polycrystal_in_km/s": 5.7, "shear_sound_speed_of_a_polycrystal_in_km/s": 2.84, "Debye_mean_of_the_sound_speeds_in_km/s": 3.18, "highest_sound_speed_in_any_direction_in_km/s": 5.76, "lowest_sound_speed_in_any_direction_in_km/s": 2.78, "acoustic_impedance_of_a_polycrystal_in_MRayl": 49.7, "Debye_temperature_from_the_elastic_constants_in_K": 370, "least_lattice_thermal_conductivity_at_300_K_by_Cahill's_model_in_W/(m_K)": 0.86, "lattice_thermal_conductivity_at_300_K_by_Slack's_formula_in_W/(m_K)": null}, "notes_on_the_results": {"notes": ["Sound, from the elastic constants by VASP's revTPSS: in a polycrystal 5.70 km/s lengthwise and 2.84 in shear, from a bulk modulus of 190 GPa, a shear modulus of 70.1 GPa and a density of 8.72 g/cm³. Its acoustic impedance is 49.7 MRayl.", "The three waves' speeds in km/s are 5.76, 2.78 and 2.78 along a. Over all directions they range from 2.78 to 5.76.", "Debye temperature: 370 K, from a mean speed of 3.18 km/s, which is over the single crystal's directions and weights the slowest waves most.", "Cahill's model gives 0.86 W/(m K) at 300 K for the conductivity that its lattice would have as a glass, which is roughly the least that it could have.", "In revTPSS it is a metal, whose electrons carry and scatter heat, so Slack's estimate is left out."]}, "run_times": {"this_calculation": ["The learned potential PET-OMat, finite-difference Hessian to precondition DFT's relaxation, 2 runs (8 atoms): 9 s each on 4 vCPUs (AMD EPYC).", "VASP, revTPSS relaxation in a fixed cell for the elastic constants, 2 runs (8 atoms, 13×13×13 k-mesh): 25 min (8 steps) and 26 min (7 steps) on 32 vCPUs (AMD EPYC).", "Together these used 27 vCPU-hours."]}}